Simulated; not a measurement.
{"material": "Nb₃In on 3C-SiC(110)", "family": "contacts to silicon carbide", "design": {"semiconductor": "3C-SiC", "face": "(110)", "contact": "Nb3In"}, "name": "Nb₃In on 3C-SiC(110)", "semiconductor": "3C-SiC", "semiconductor_face": "(110)", "contact": "Nb3In", "contact_structure": "relaxed from COD 1538629", "contact_space_group": "Pm-3n", "spin": "none, so any magnetic order is left out", "terminating_element": null, "segregated_element": null, "method": "Periodic cells of alternating semiconductor and contact, each with two interfaces and its own orientation of the contact, which takes the strain. The learned potential PET-MAD chose each cell's endings and arrangement. Our DFT code then relaxed all but the semiconductor's middle in r²SCAN (PAW, 480 eV). A barrier joins r²SCAN's Fermi level to the bulk's HSE06 band edges through the electrostatic potential in that middle, with spin–orbit coupling in the valence edge. It and the interface energy are means of the cell's two interfaces. The interface energy is against the bulk semiconductor and the strained contact, whose strain energy is the learned potential's, at the chemical potentials given, which are in the middle of any range that is left free, and against the pure element for any added atoms. That with no reservoir has each cell at the potentials that favour it least, of those that the two crystals allow. A relaxation has settled once its forces are under 0.12 eV/Å and the next step promises under 0.03 eV, or once they are under 0.35 eV/Å and two steps have gained under 0.03 eV.", "check_against_measurements": {"summary": "This method failed its comparison with measurements on such contacts. Against 8 published barriers of cleanly laid or reacted contacts on bare 6H-SiC, it was 0.39 eV off (root mean square), and 0.18 eV too high on average. Seven more, on oxygen-covered 3C-SiC, were 0.71 eV too low. Over all 15, the difference between two contacts was 0.51 eV off, which is worse than the 0.41 eV of predicting none, and had the right sign in only 12 of 23 pairs that differ by 0.2 eV or more. Most compounds, and interface energies, are unchecked. The calculated gaps are 0.11 to 0.14 eV under the measured ones in Hara's thesis (Kyoto University). So these values are this method's, and aren't known to be a real contact's.", "properties": {}}, "notes": ["with one cell, the barrier is that of the arrangement found, and another search could give a different one", "every interface is clean and at 0 K; the search lets the outer 3 to 4 Å of each crystal mix, which for a reactive metal can take up most or all of the contact, as that may be only 11 Å thick", "the search is short and can miss the lowest arrangement, and the barriers have no image lowering or band bending", "the k-mesh is shifted to leave out the zone's centre, so states at a band's very edge aren't sampled; a negative barrier means that the Fermi level lies in the band, and its size is rough", "VASP supplied the band edges' small steps from the k-mesh to the true extrema, and the spin–orbit shift"], "electron_barrier_eV": 0.23, "hole_barrier_eV": 1.99, "hse06_band_gap_eV": 2.22, "interface_energy_J_per_m2": 1.43, "interface_energy_with_no_reservoir_J_per_m2": 1.47, "values_are": "means over the cells", "cells_without_a_result": 0, "barrier_standard_error_eV": 0.27, "barrier_standard_error_is": "from the 0.27 eV by which such a contact's cells usually scatter", "chemical_potentials_against_the_elements_eV": {"Si": -0.36, "C": -0.36, "Nb": -0.03, "In": -0.1}, "cells": [{"contact_face": "(110)", "contact_strains_percent": [0.5, 0.5], "area_angstrom2": 40.2, "formula": "C47In6Nb23Si47", "electron_barrier_eV": 0.23, "hole_barrier_eV": 1.99, "interface_energy_J_per_m2": 1.43, "rough_electron_barriers_at_the_semiconductors_upper_and_lower_faces_from_the_field_in_its_middle_eV": [0.4, 0.05], "k_mesh": [6, 4, 1], "largest_force_eV_per_angstrom": 0.055, "relaxation_settled": true, "thickest_mixed_layer_angstrom": 0.0, "contact_atoms": 29, "contact_atoms_over_3.6_angstrom_from_the_semiconductors": 18, "structure_from_the_learned_potential": {"lattice_angstrom": [[3.079, 4.354, 0.0], [-6.157, 4.354, 0.0], [3.015, -2.161, 37.692]], "species": ["Nb", "Nb", "In", "In", "Nb", "Nb", "Nb", "Nb", "Nb", "C", "Si", "Si", "Si", "C", "C", "C", "Si", "C", "Si", "Si", "C", "Si", "C", "C", "Si", "C", "Si", "C", "C", "Si", "C", "Si", "Si", "Si", "C", "Si", "C", "Si", "C", "Si", "C", "Si", "C", "Si", "C", "Si", "C", "Si", "C", "Si", "C", "Si", "C", "Si", "C", "Si", "C", "Si", "C", "Si", "C", "Si", "C", "Si", "C", "Si", "C", "Si", "C", "Si", "C", "Si", "C", "Si", "C", "Si", "C", "Si", "C", "Si", "C", "Si", "Si", "Si", "C", "C", "C", "Si", "C", "C", "C", "Si", "Si", "C", "Si", "Si", "Si", "C", "C", "Si", "C", "Si", "C", "Nb", "Nb", "Nb", "Nb", "Nb", "Nb", "In", "In", "Nb", "Nb", "Nb", "Nb", "Nb", "Nb", "In", "In", "Nb", "Nb", "Nb", "Nb"], "cartesian_positions_angstrom": [[-4.605, 6.001, -16.028], [-1.402, 7.171, -15.978], [2.241, 4.458, -15.192], [-2.1, 4.397, -15.027], [0.01, 6.223, -13.83], [0.004, 2.668, -13.821], [-3.106, 6.594, -13.566], [-4.566, 4.376, -13.298], [1.644, 4.515, -12.434], [-3.194, 3.348, -11.629], [-1.572, 2.488, -11.583], [-1.49, 6.46, -11.53], [-4.711, 6.365, -11.518], [0.062, 3.322, -11.52], [-3.046, 7.577, -11.507], [-1.527, 1.109, -10.105], [-3.102, 4.343, -10.048], [-1.553, 5.406, -9.987], [-0.005, 4.384, -9.992], [-6.134, 4.334, -9.98], [-4.623, 5.412, -9.929], [-1.532, 2.183, -8.505], [-3.079, 3.252, -8.499], [0.009, 3.272, -8.477], [-1.543, 6.522, -8.46], [-3.088, 7.61, -8.454], [1.536, 2.178, -8.43], [-1.535, 1.094, -6.957], [-1.543, 5.439, -6.929], [-3.078, 4.345, -6.935], [-4.618, 5.437, -6.916], [-0.0, 4.36, -6.926], [0.001, 0.001, -6.918], [-1.541, 6.529, -5.384], [-3.079, 3.262, -5.397], [-4.616, 6.53, -5.378], [-3.08, 7.619, -5.388], [-1.539, 2.179, -5.394], [0.002, 3.267, -5.395], [-3.079, 4.354, -3.848], [-1.539, 5.442, -3.848], [-6.157, 4.354, -3.848], [-4.618, 5.442, -3.848], [0.0, 4.354, -3.848], [-1.539, 1.088, -3.848], [-1.539, 6.531, -2.309], [-3.079, 3.265, -2.309], [-4.618, 6.531, -2.309], [-3.079, 7.619, -2.309], [-1.539, 2.177, -2.309], [0.0, 3.265, -2.309], [-3.079, 4.354, -0.77], [-1.539, 5.442, -0.77], [-6.157, 4.354, -0.77], [-4.618, 5.442, -0.77], [0.0, 4.354, -0.77], [-1.539, 1.088, -0.77], [-1.539, 6.531, 0.77], [-3.079, 3.265, 0.77], [-4.618, 6.531, 0.77], [-3.079, 7.619, 0.77], [-1.539, 2.177, 0.77], [0.0, 3.265, 0.77], [-3.079, 4.354, 2.309], [-1.539, 5.442, 2.309], [-6.157, 4.354, 2.309], [-4.618, 5.442, 2.309], [0.0, 4.354, 2.309], [-1.539, 1.088, 2.309], [-1.539, 6.531, 3.848], [-3.079, 3.265, 3.848], [-4.618, 6.531, 3.848], [-3.079, 7.619, 3.848], [-1.539, 2.177, 3.848], [0.0, 3.265, 3.848], [-3.079, 4.352, 5.393], [-1.539, 5.438, 5.392], [-6.156, 4.355, 5.38], [-4.617, 5.441, 5.386], [-0.0, 4.348, 5.397], [-1.541, 1.087, 5.39], [1.543, 2.179, 6.919], [-1.54, 6.524, 6.926], [-1.543, 2.172, 6.928], [-3.075, 7.618, 6.916], [-0.003, 3.261, 6.945], [-3.079, 3.26, 6.946], [0.0, 0.021, 8.427], [-4.601, 5.428, 8.452], [1.522, 5.422, 8.464], [-1.54, 5.437, 8.48], [-3.08, 4.34, 8.492], [-0.005, 4.327, 8.526], [-3.085, 7.664, 9.95], [-4.581, 6.535, 9.967], [-1.528, 2.162, 9.975], [-1.587, 6.567, 9.98], [0.009, 3.198, 10.005], [-3.038, 3.278, 10.087], [3.025, 4.34, 11.533], [-4.526, 5.574, 11.592], [-2.696, 4.558, 11.61], [-1.432, 1.249, 11.634], [0.056, 2.826, 12.189], [-0.356, 6.242, 12.199], [-3.161, 6.69, 13.376], [-4.601, 4.452, 13.505], [1.53, 5.012, 13.847], [-1.622, 4.0, 14.007], [0.64, 2.35, 15.109], [-0.732, 6.58, 15.114], [-3.104, 5.029, 16.032], [-3.135, 8.262, 16.027], [-1.578, 2.294, 16.989], [-0.036, 4.473, 16.987], [-4.674, 6.12, 17.928], [-1.572, 7.182, 17.923], [-2.349, 4.459, 18.855], [2.272, 4.482, 18.844], [-0.01, 2.831, 19.82], [-0.042, 6.091, 19.772], [-4.664, 4.479, 20.738], [-3.135, 6.654, 20.664]]}, "structure_relaxed_in_r2scan": {"lattice_angstrom": [[3.079, 4.354, 0.0], [-6.157, 4.354, 0.0], [2.976, -2.224, 37.675]], "species": ["Nb", "Nb", "In", "In", "Nb", "Nb", "Nb", "Nb", "Nb", "C", "Si", "Si", "Si", "C", "C", "C", "Si", "C", "Si", "Si", "C", "Si", "C", "C", "Si", "C", "Si", "C", "C", "Si", "C", "Si", "Si", "Si", "C", "Si", "C", "Si", "C", "Si", "C", "Si", "C", "Si", "C", "Si", "C", "Si", "C", "Si", "C", "Si", "C", "Si", "C", "Si", "C", "Si", "C", "Si", "C", "Si", "C", "Si", "C", "Si", "C", "Si", "C", "Si", "C", "Si", "C", "Si", "C", "Si", "C", "Si", "C", "Si", "C", "Si", "Si", "Si", "C", "C", "C", "Si", "C", "C", "C", "Si", "Si", "C", "Si", "Si", "Si", "C", "C", "Si", "C", "Si", "C", "Nb", "Nb", "Nb", "Nb", "Nb", "Nb", "In", "In", "Nb", "Nb", "Nb", "Nb", "Nb", "Nb", "In", "In", "Nb", "Nb", "Nb", "Nb"], "cartesian_positions_angstrom": [[-4.631, 5.998, -16.027], [-1.413, 7.18, -16.0], [2.232, 4.45, -15.189], [-2.124, 4.413, -15.066], [0.015, 6.254, -13.745], [-0.007, 2.71, -13.821], [-3.066, 6.599, -13.556], [-4.604, 4.37, -13.354], [1.643, 4.478, -12.406], [-3.193, 3.37, -11.626], [-1.59, 2.468, -11.588], [-1.476, 6.462, -11.514], [-4.73, 6.317, -11.56], [0.046, 3.299, -11.525], [-3.033, 7.57, -11.505], [-1.53, 1.112, -10.099], [-3.1, 4.354, -10.048], [-1.546, 5.41, -9.978], [-0.006, 4.373, -10.003], [-6.13, 4.33, -9.984], [-4.626, 5.42, -9.932], [-1.532, 2.184, -8.503], [-3.078, 3.255, -8.496], [0.009, 3.272, -8.474], [-1.541, 6.523, -8.462], [-3.087, 7.613, -8.45], [1.536, 2.179, -8.438], [-1.537, 1.093, -6.953], [-1.542, 5.441, -6.924], [-3.077, 4.346, -6.938], [-4.617, 5.437, -6.915], [-0.001, 4.358, -6.929], [0.001, 0.002, -6.919], [-1.54, 6.529, -5.385], [-3.079, 3.264, -5.394], [-4.616, 6.529, -5.381], [-3.08, 7.619, -5.386], [-1.539, 2.179, -5.395], [0.002, 3.267, -5.393], [-3.079, 4.354, -3.848], [-1.539, 5.442, -3.848], [-6.157, 4.354, -3.848], [-4.618, 5.442, -3.848], [0.0, 4.354, -3.848], [-1.539, 1.088, -3.848], [-1.539, 6.531, -2.309], [-3.079, 3.265, -2.309], [-4.618, 6.531, -2.309], [-3.079, 7.619, -2.309], [-1.539, 2.177, -2.309], [0.0, 3.265, -2.309], [-3.079, 4.354, -0.77], [-1.539, 5.442, -0.77], [-6.157, 4.354, -0.77], [-4.618, 5.442, -0.77], [0.0, 4.354, -0.77], [-1.539, 1.088, -0.77], [-1.539, 6.531, 0.77], [-3.079, 3.265, 0.77], [-4.618, 6.531, 0.77], [-3.079, 7.619, 0.77], [-1.539, 2.177, 0.77], [0.0, 3.265, 0.77], [-3.079, 4.354, 2.309], [-1.539, 5.442, 2.309], [-6.157, 4.354, 2.309], [-4.618, 5.442, 2.309], [0.0, 4.354, 2.309], [-1.539, 1.088, 2.309], [-1.539, 6.531, 3.848], [-3.079, 3.265, 3.848], [-4.618, 6.531, 3.848], [-3.079, 7.619, 3.848], [-1.539, 2.177, 3.848], [0.0, 3.265, 3.848], [-3.079, 4.354, 5.395], [-1.538, 5.44, 5.389], [-6.155, 4.358, 5.379], [-4.616, 5.444, 5.383], [0.0, 4.35, 5.399], [-1.54, 1.088, 5.388], [1.544, 2.185, 6.918], [-1.539, 6.529, 6.928], [-1.54, 2.177, 6.93], [-3.074, 7.625, 6.909], [-0.003, 3.267, 6.947], [-3.076, 3.261, 6.943], [0.004, 0.032, 8.422], [-4.593, 5.434, 8.444], [1.524, 5.432, 8.461], [-1.539, 5.442, 8.479], [-3.075, 4.345, 8.489], [-0.002, 4.333, 8.533], [-3.085, 7.678, 9.934], [-4.579, 6.544, 9.958], [-1.509, 2.166, 9.982], [-1.589, 6.58, 9.98], [0.018, 3.194, 9.997], [-3.037, 3.283, 10.093], [3.043, 4.291, 11.556], [-4.485, 5.568, 11.572], [-2.735, 4.553, 11.608], [-1.423, 1.2, 11.614], [0.079, 2.721, 12.222], [-0.316, 6.187, 12.165], [-3.168, 6.68, 13.41], [-4.609, 4.462, 13.521], [1.485, 5.01, 13.881], [-1.596, 4.032, 13.959], [0.622, 2.355, 15.121], [-0.724, 6.601, 15.125], [-3.116, 5.046, 16.048], [-3.134, 8.24, 16.006], [-1.585, 2.304, 17.029], [-0.058, 4.493, 16.997], [-4.672, 6.124, 17.915], [-1.596, 7.198, 17.925], [-2.358, 4.468, 18.854], [2.274, 4.489, 18.822], [-0.017, 2.859, 19.8], [-0.034, 6.081, 19.746], [-4.671, 4.436, 20.711], [-3.164, 6.648, 20.607]]}}], "run_times": ["structure search with the learned potential PET-MAD (123 atoms): 715 s on 16 vCPUs (AMD EPYC).", "r²SCAN relaxation in our DFT code (123 atoms): 102 s on 16 vCPUs (AMD EPYC).", "r²SCAN single point in our DFT code (123 atoms): 227 s on 16 vCPUs (AMD EPYC)."]}